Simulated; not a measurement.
{"formula": "Tl2Bi2SnS6", "space_group": "P-31m", "property": "effective masses", "method": {"name": "r²SCAN+rVV10 without spin–orbit coupling or phonons, as the bare bands' conductivity masses, averaged over each edge's carriers at 300 K", "program": "The DFT code and BoltzTraP2 26.3.1"}, "notes": ["A carrier's mass is the harmonic mean over directions.", "The distance to the next band is the least at one k-point, among the states within 0.1 eV of the edge.", "Spin–orbit coupling on its heavy atoms can change the masses markedly.", "Coordinates of k are in the reciprocal axes of the conventional cell.", "The remaining notes are on the crystal's structure and ground state.", "The ground state's two gaps alone don't show whether spin–orbit coupling has inverted the bands.", "Without spin–orbit coupling, the gap in r²SCAN+rVV10 of a compound of Pb, Bi or Po can be far wider than the real one, as it is in PbTe and Bi₂Te₃."], "caution": "Some of these results are doubtful; see the notes after them.", "values": {"electron_mass_mₑ": 0.47, "electron_masses_by_direction_mₑ": {"in the ab plane": 0.45, "along c": 0.52}, "electron_density_of_states_mass_mₑ": 0.74, "effective_density_of_conduction_states_at_300_K_per_cm3": 1.6e+19, "conduction_bottom_at": "near k = (0.33, 0.33, 0.29)", "distance_to_the_next_conduction_band_eV": 1.45, "hole_mass_mₑ": 0.42, "hole_masses_by_direction_mₑ": {"in the ab plane": 0.47, "along c": 0.34}, "hole_density_of_states_mass_mₑ": 0.42, "effective_density_of_valence_states_at_300_K_per_cm3": 6.8e+18, "valence_top_at": "Γ", "distance_to_the_next_valence_band_eV": 1.08}, "structure": {"cell": {"a": 6.789, "c": 7.555}, "sites": [["Tl", "2c", "1/3", "2/3", 0], ["Bi", "2d", "1/3", "2/3", 0.5], ["Sn", "1b", 0, 0, 0.5], ["S", "6k", 0.306, 0, 0.2954]], "relaxed_in": "r²SCAN+rVV10", "starting_structure": "a calculated one, made by putting other elements into a structure from the Materials Project or the Crystallography Open Database and relaxing it with the learned potential PET-OMat"}, "ground_state": {"method": "r²SCAN+rVV10", "program": "dft", "energy_above_hull_meV_per_atom": 54, "magnetic_order": "none"}, "notes_on_the_results": {"notes": ["Spin–orbit coupling may invert these bands, which would make these masses false.", "The gap of these bands, 0.18 eV, is well under HSE06's with spin–orbit coupling, 0.42, so their edges may be other states than the real ones, or have other shapes."], "on_the_method": {"known_error": "These bands' gap is far from HSE06's, which our tests don't cover, and a light band's mass can then be off by a factor of two or more."}}, "run_times": {"this_property": ["r²SCAN+rVV10 single point with band energies, 5 runs (11 atoms, 81 k-points): from 6 s (bands at 33 k-points) to 16 s (bands at 320 k-points) on 16 vCPUs (Intel Xeon), summing to 63 s.", "r²SCAN+rVV10 single point with band energies, 2 runs (11 atoms, 81 k-points): 8 s (bands at 1 k-point) and 15 s (bands at 27 k-points) on 4 vCPUs (Intel Xeon).", "BoltzTraP2, band interpolation and Boltzmann transport (11 atoms, 2 bands, 378 irreducible k-points): 9 s on 4 vCPUs (AMD EPYC).", "Together these used 19 vCPU-minutes."]}}